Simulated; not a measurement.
{"formula": "Ca2MgAg2", "space_group": "P4/mbm", "property": "plasma frequency and Fermi velocity", "method": {"name": "r²SCAN", "program": "The DFT code and BoltzTraP2 26.3.1", "known_error": "In our tests on 28 metals, its plasma frequencies missed the measured ones by 13% in the median and were mostly too high, most of all in the magnets Fe and FeSn, at 1.7 and 2.6 times the measured."}, "notes": ["BoltzTraP2 interpolated the bands from 539 irreducible k-points. The sums over the Fermi surface are at 300 K, without spin–orbit coupling. The plasma frequency is Drude's, unscreened. All electrons are taken to have one mean free path λ, which isn't calculated. Correlations that make electrons heavier are left out."], "structure": {"cell": {"a": 7.843, "c": 4.193}, "sites": [["Ca", "4g", 0.1723, 0.6723, 0], ["Mg", "2b", 0, 0, 0.5], ["Ag", "4h", 0.3724, 0.8724, 0.5]], "relaxed_in": "r²SCAN", "starting_structure": "a calculated one from the Open Quantum Materials Database"}, "values": {"plasma_frequency_eV": 5.07, "rms_fermi_velocity_1e5_m_per_s": 6.91, "resistivity_times_mean_free_path_1e-16_ohm_m2": 14.5, "lowest_plasma_frequency_eV": 4.83, "highest_plasma_frequency_eV": 5.19, "resistivity_times_mean_free_path_along_best_axis_1e-16_ohm_m2": 14.0, "resistivity_times_mean_free_path_along_worst_axis_1e-16_ohm_m2": 15.6}, "ground_state": {"method": "r²SCAN", "program": "dft", "energy_above_hull_meV_per_atom": 20, "magnetic_order": "none"}, "notes_on_the_results": {"notes": ["The plasma frequency is 5.19 eV in the ab plane and 4.83 along c, with a root mean square of 5.07. On their own k-mesh, these sums have 0.53 states per eV and atom at the Fermi level.", "The resistivity times λ is 14.0 × 10⁻¹⁶ Ω m² in the ab plane and 15.6 along c, with a harmonic mean of 14.5."]}, "run_times": {"this_property": ["r²SCAN single point with band energies (10 atoms, 180 k-points, bands at 42 k-points): 22 s on 4 vCPUs (AMD EPYC).", "r²SCAN single point with band energies, 6 runs (10 atoms, 180 k-points): from 11 s (bands at 90 k-points) to 19 s (bands at 539 k-points) on 16 vCPUs (AMD EPYC), summing to 88 s.", "BoltzTraP2, band interpolation and Boltzmann transport, 4 runs (10 atoms, 9 bands): from 9 s (216 irreducible k-points) to 17 s (90 irreducible k-points) on 4 vCPUs, summing to 53 s.", "Together these used 28 vCPU-minutes."]}}